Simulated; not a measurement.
{"material": "amorphous SiO₂/largely crystalline HfO₂ with an oxide layer of 75% Gd and 25% B", "family": "dipole layers between amorphous silica and largely crystalline hafnia", "design": {"dopant": "B", "codopant": "Gd", "share": 75}, "added_cations_1e14_per_cm2": {"B": 1.81, "Gd": 5.44}, "method": "Learned potentials made this structure. NEP89 quenched the two films, and PET-MAD relaxed them, and then, with every mass set to 25 u, melted the middle of the stack at 5000 K, held it at 3200 K for 4.5 ps, cooled it to 1400 K in 9 ps and then to 100 K, and relaxed it. r²SCAN in VASP at 420 eV (PAW, Γ point, dipole correction) then relaxed it for up to 12 steps, towards 0.12 eV/Å. Atoms tagged 0 stayed where the potentials put them, and those tagged 2 moved as one body. A threshold shift is the vacuum step of a blank, which is the same stack with a layer of HfO₂, less this stack's. The learned potential is poor for open 4f shells, so it melted Y in place of Gd, and only the DFT relaxation tells the two apart. There Gd is trivalent, with its 4f electrons held in the core, so their levels are left out of the gap. Our DFT code has no PAW file of Eu, Gd or Yb with 4f in the core, so VASP calculated these cells. The undoped ones are our DFT code's.", "check_against_measurements": "This method missed its check: for six elements, differences between mean shifts were 0.32 V off, where 0.25 was allowed and predicting no change gives 0.44. That supports a large change's direction, and not its size. The other quantities are unchecked. No measured shift was compared for B. Measured with Gd alone, in other stacks: about −0.35 V from a cap of unknown dose, though +0.11 V without the gate's silicon overlayer (Caraveo-Frescas et al., Applied Physics Letters, 2012).", "limits": "There is no silicon channel, gate metal or fixed charge, and the layer was put at the interface by hand. The potentials have no explicit long-range electrostatics. PET-MAD's energies favour large dipoles more than r²SCAN's do, so it probably exaggerates differences between layers. The slab's free faces can set its gap. The melt's height is fixed by an assumed volume for each oxide, which the added thickness mostly repeats.", "note": "This is one small glass. Its step scatters from glass to glass by 0.6 to 1.2 V, depending on the layer, so only the mean of many is a prediction. A state's shares are of its weight inside VASP's PAW spheres, and another division would give other shares.", "zero_of_the_shifts": "The blank only adds HfO₂ to HfO₂, which should shift nothing, yet its vacuum step lies 0.26 ± 0.05 V from that of the stack with no layer, for an unknown cause. So the zero of these shifts is unsure by about that much, and those from the blank were mostly more negative than the measured ones.", "threshold_shift_of_all_cells_V": {"mean": -0.361, "standard_error": 0.087, "cells": 128, "mean_from_the_stack_with_no_layer": -0.096}, "r2SCAN": {"vacuum_step_hafnia_less_silica_eV": -2.126, "slab_gap_eV": 3.853, "highest_filled_state_shares": {"O": 0.89, "Si": 0.0, "Hf": 0.05, "Gd": 0.05, "B": 0.0}, "lowest_empty_state_shares": {"O": 0.15, "Si": 0.0, "Hf": 0.85, "Gd": 0.0, "B": 0.0}, "threshold_shift_V": 1.579, "largest_force_left_eV_per_angstrom": 0.168, "dopants": {"B": {"effective_coordination_number": 2.99, "oxygen_bond_angstrom": 1.365, "share_of_its_oxygens_on_Si": 0.67, "share_of_its_oxygens_on_Hf": 0.17}, "Gd": {"effective_coordination_number": 5.36, "oxygen_bond_angstrom": 2.276, "share_of_its_oxygens_on_Si": 0.33, "share_of_its_oxygens_on_Hf": 0.7}}, "Si_O_Si_bridges": 41, "oxygens_on_one_Si": 14, "O_O_bonds": 0}, "structure_from_the_learned_potentials": {"cell_angstrom": [10.5, 10.5, 29.0], "elements": "O O Si Si O O O O O Si O O O Si Si Si O O Si O Si O O Si O Si O Si O O O O O O O Si Si O Si O Si Si Si O O O Si Si O Si O O O O Si O O Si O O O O O O Si O O O O O Si O Hf O O O O Hf Hf Hf O O O O O Hf O Hf O Hf O O O O Hf Hf O O Hf O O O Hf Hf Hf O O O O Hf O O Hf O O Hf Hf O O O O O O O O Hf O Hf O O O O Hf O O O Hf Hf O Hf O O Hf O O O O Gd O O B Gd O O Gd Gd Gd O Gd O B O O O", "tags": "01011100010100111110101100111011011000000010000101000001101110110101001122121222111121212111222212121112122211222112112212211112111212212221121211111111111111111111", "positions_angstrom": [[4.548, 9.423, 6.269], [9.765, 3.552, 9.338], [1.286, 8.733, 8.878], [2.29, 2.119, 9.266], [6.979, 3.056, 13.987], [2.575, 10.18, 12.851], [8.358, 1.677, 8.44], [8.595, 7.397, 7.733], [8.01, 4.345, 7.545], [4.804, 6.452, 10.229], [7.079, 8.586, 5.78], [2.41, 3.985, 12.608], [4.397, 6.359, 8.656], [4.321, 5.8, 7.16], [2.655, 10.347, 11.228], [2.948, 9.717, 14.405], [8.637, 8.419, 10.135], [8.003, 4.034, 11.363], [9.412, 4.447, 10.612], [0.946, 1.65, 8.422], [9.343, 7.306, 9.207], [2.76, 8.645, 8.191], [6.169, 1.339, 9.784], [6.813, 1.462, 13.757], [8.089, 6.135, 5.554], [7.242, 4.876, 6.2], [4.252, 0.059, 10.922], [5.189, 1.38, 11.05], [4.379, 8.948, 14.491], [6.336, 0.711, 5.298], [4.977, 7.921, 10.821], [5.835, 4.784, 12.887], [6.229, 2.314, 7.337], [4.411, 2.796, 11.255], [2.126, 1.267, 10.634], [0.662, 1.818, 6.811], [0.393, 9.435, 6.204], [3.767, 2.085, 8.271], [6.037, 2.273, 5.739], [2.039, 2.406, 6.235], [8.977, 3.139, 8.009], [6.831, 1.205, 8.338], [0.838, 4.074, 13.108], [0.237, 0.528, 5.905], [6.647, 10.227, 7.717], [4.456, 2.57, 5.598], [3.451, 2.866, 6.854], [0.11, 9.23, 15.259], [1.895, 8.942, 5.762], [3.225, 3.955, 11.21], [9.952, 2.892, 6.726], [6.951, 3.549, 5.228], [3.434, 4.455, 7.136], [9.718, 8.455, 5.61], [8.378, 7.651, 6.146], [6.17, 1.145, 12.31], [2.338, 3.628, 9.868], [3.227, 8.516, 6.617], [0.329, 5.286, 14.036], [3.818, 5.438, 11.006], [0.553, 2.689, 13.919], [3.613, 6.975, 6.289], [7.816, 6.412, 12.682], [6.359, 5.905, 10.556], [6.135, 9.835, 6.219], [9.134, 5.915, 10.015], [0.512, 7.299, 9.055], [6.478, 7.091, 20.074], [0.296, 9.447, 7.817], [5.799, 5.492, 6.594], [7.043, 5.223, 11.875], [1.727, 9.293, 10.374], [1.451, 0.099, 22.242], [5.286, 8.853, 21.763], [4.029, 6.828, 19.512], [0.083, 0.103, 23.715], [1.542, 5.38, 18.234], [9.288, 1.849, 23.343], [1.45, 7.099, 22.241], [9.288, 8.847, 23.345], [0.982, 8.641, 17.997], [3.682, 1.632, 18.268], [3.409, 9.184, 18.819], [4.212, 4.475, 17.718], [5.331, 7.102, 23.721], [5.262, 5.216, 19.564], [8.143, 0.099, 23.771], [10.313, 1.984, 19.663], [2.563, 1.849, 21.959], [0.127, 5.406, 19.673], [1.263, 7.162, 20.175], [1.648, 8.826, 14.873], [0.084, 7.102, 23.716], [8.143, 3.6, 23.77], [4.036, 8.848, 23.346], [6.7, 7.099, 22.247], [6.295, 2.104, 17.742], [0.036, 5.355, 21.758], [10.356, 8.712, 19.634], [7.811, 1.849, 21.959], [3.463, 7.124, 16.623], [0.782, 0.123, 19.974], [6.222, 9.131, 15.312], [1.451, 3.599, 22.242], [2.503, 7.288, 18.257], [8.142, 7.098, 23.772], [5.332, 0.101, 23.72], [7.812, 5.35, 21.958], [7.708, 10.107, 16.235], [5.22, 2.07, 19.591], [7.814, 8.848, 21.959], [5.332, 3.601, 23.722], [4.035, 5.348, 23.348], [9.212, 2.813, 16.402], [9.374, 6.874, 19.295], [4.036, 1.848, 23.348], [2.526, 3.534, 18.36], [3.919, 3.602, 19.983], [0.036, 8.853, 21.759], [5.285, 5.354, 21.764], [2.304, 3.061, 16.31], [0.083, 3.6, 23.714], [2.89, 3.6, 23.77], [8.63, 9.292, 18.86], [6.067, 8.889, 17.785], [7.404, 0.155, 18.068], [6.531, 3.576, 20.075], [6.7, 0.098, 22.248], [6.087, 0.13, 19.895], [9.318, 3.943, 19.211], [8.614, 1.554, 18.825], [2.891, 0.099, 23.77], [8.034, 3.696, 17.709], [0.036, 1.854, 21.757], [2.564, 8.849, 21.955], [6.542, 5.371, 17.97], [9.287, 5.349, 23.344], [6.699, 3.6, 22.247], [5.284, 1.854, 21.764], [0.465, 2.204, 15.812], [8.659, 5.369, 16.68], [2.89, 7.099, 23.769], [5.164, 8.642, 19.59], [2.563, 5.349, 21.957], [9.792, 9.537, 13.852], [8.335, 0.888, 13.758], [0.291, 0.163, 16.079], [4.394, 2.156, 16.117], [0.952, 2.007, 18.045], [9.772, 7.994, 15.891], [8.54, 10.044, 13.755], [7.864, 7.254, 17.762], [3.046, 0.412, 15.559], [5.042, 3.985, 14.963], [9.093, 6.267, 14.741], [7.029, 8.187, 11.482], [5.026, 5.831, 16.2], [6.736, 7.23, 15.641], [2.084, 0.058, 17.734], [7.414, 9.206, 13.572], [5.922, 3.929, 13.934], [0.06, 4.229, 11.684], [1.206, 3.554, 20.132], [5.812, 0.854, 14.88]]}, "structure_after_r2SCAN": {"cell_angstrom": [10.5, 10.5, 29.0], "elements": "O O Si Si O O O O O Si O O O Si Si Si O O Si O Si O O Si O Si O Si O O O O O O O Si Si O Si O Si Si Si O O O Si Si O Si O O O O Si O O Si O O O O O O Si O O O O O Si O Hf O O O O Hf Hf Hf O O O O O Hf O Hf O Hf O O O O Hf Hf O O Hf O O O Hf Hf Hf O O O O Hf O O Hf O O Hf Hf O O O O O O O O Hf O Hf O O O O Hf O O O Hf Hf O Hf O O Hf O O O O Gd O O B Gd O O Gd Gd Gd O Gd O B O O O", "tags": "01011100010100111110101100111011011000000010000101000001101110110101001122121222111121212111222212121112122211222112112212211112111212212221121211111111111111111111", "positions_angstrom": [[4.548, 9.423, 6.269], [9.791, 3.568, 9.318], [1.286, 8.733, 8.878], [2.289, 2.127, 9.249], [6.912, 2.948, 13.933], [2.513, 10.148, 12.773], [8.358, 1.677, 8.44], [8.595, 7.397, 7.733], [8.01, 4.345, 7.545], [4.759, 6.435, 10.225], [7.079, 8.586, 5.78], [2.393, 3.885, 12.576], [4.397, 6.359, 8.656], [4.321, 5.8, 7.16], [2.629, 10.353, 11.175], [2.833, 9.511, 14.252], [8.676, 8.478, 10.092], [8.025, 4.026, 11.31], [9.424, 4.491, 10.564], [0.946, 1.65, 8.422], [9.35, 7.334, 9.188], [2.76, 8.645, 8.191], [6.16, 1.344, 9.764], [6.762, 1.347, 13.708], [8.089, 6.135, 5.554], [7.242, 4.876, 6.2], [4.222, 0.05, 10.859], [5.166, 1.36, 11.008], [4.248, 8.72, 14.302], [6.336, 0.711, 5.298], [4.904, 7.892, 10.837], [5.89, 4.768, 12.836], [6.229, 2.314, 7.337], [4.414, 2.788, 11.23], [2.123, 1.291, 10.623], [0.662, 1.818, 6.811], [0.393, 9.435, 6.204], [3.767, 2.085, 8.271], [6.037, 2.273, 5.739], [2.039, 2.406, 6.235], [8.977, 3.139, 8.009], [6.831, 1.205, 8.338], [0.818, 3.99, 13.034], [0.237, 0.528, 5.905], [6.647, 10.227, 7.717], [4.456, 2.57, 5.598], [3.451, 2.866, 6.854], [-0.029, 9.054, 15.007], [1.895, 8.942, 5.762], [3.213, 3.931, 11.184], [9.952, 2.892, 6.726], [6.951, 3.549, 5.228], [3.434, 4.455, 7.136], [9.718, 8.455, 5.61], [8.378, 7.651, 6.146], [6.148, 1.084, 12.248], [2.33, 3.64, 9.838], [3.227, 8.516, 6.617], [0.39, 5.1, 14.115], [3.792, 5.422, 11.027], [0.373, 2.542, 13.638], [3.613, 6.975, 6.289], [7.835, 6.413, 12.568], [6.318, 5.876, 10.493], [6.135, 9.835, 6.219], [9.084, 5.94, 9.968], [0.512, 7.299, 9.055], [6.239, 6.932, 19.694], [0.296, 9.447, 7.817], [5.799, 5.492, 6.594], [7.056, 5.223, 11.788], [1.69, 9.312, 10.349], [1.187, -0.076, 21.881], [5.022, 8.678, 21.402], [3.807, 6.654, 19.163], [-0.182, -0.072, 23.354], [1.283, 5.217, 17.899], [9.024, 1.674, 22.981], [1.186, 6.924, 21.88], [9.024, 8.672, 22.984], [0.739, 8.466, 17.695], [3.409, 1.495, 18.034], [3.151, 8.992, 18.575], [3.938, 4.328, 17.353], [5.067, 6.927, 23.36], [4.995, 5.029, 19.187], [7.879, -0.076, 23.409], [10.064, 1.84, 19.333], [2.299, 1.674, 21.597], [-0.134, 5.24, 19.32], [1.027, 6.976, 19.838], [1.502, 8.629, 14.634], [-0.181, 6.927, 23.354], [7.878, 3.424, 23.408], [3.771, 8.673, 22.985], [6.435, 6.924, 21.886], [6.035, 1.907, 17.474], [-0.229, 5.18, 21.396], [10.11, 8.547, 19.31], [7.547, 1.674, 21.597], [3.18, 6.977, 16.323], [0.541, -0.034, 19.648], [6.057, 8.98, 15.145], [1.186, 3.424, 21.88], [2.245, 7.115, 17.958], [7.878, 6.923, 23.41], [5.067, -0.074, 23.358], [7.548, 5.175, 21.596], [7.625, 9.874, 16.034], [4.962, 1.896, 19.284], [7.549, 8.673, 21.598], [5.067, 3.426, 23.36], [3.771, 5.174, 22.986], [8.951, 2.672, 16.116], [9.131, 6.732, 19.074], [3.772, 1.673, 22.986], [2.268, 3.388, 18.025], [3.681, 3.469, 19.634], [-0.228, 8.678, 21.397], [5.021, 5.179, 21.402], [2.048, 2.85, 16.005], [-0.182, 3.425, 23.352], [2.626, 3.425, 23.408], [8.367, 9.151, 18.637], [5.77, 8.808, 17.436], [7.18, -0.004, 17.796], [6.279, 3.41, 19.734], [6.436, -0.077, 21.886], [5.855, -0.044, 19.608], [9.07, 3.761, 18.955], [8.372, 1.423, 18.489], [2.627, -0.076, 23.408], [7.784, 3.518, 17.457], [-0.229, 1.679, 21.395], [2.3, 8.674, 21.594], [6.276, 5.138, 17.608], [9.023, 5.174, 22.982], [6.435, 3.424, 21.886], [5.02, 1.679, 21.402], [0.195, 2.051, 15.519], [8.513, 5.206, 16.543], [2.626, 6.924, 23.407], [4.911, 8.483, 19.259], [2.299, 5.174, 21.595], [9.656, 9.357, 13.608], [8.283, 0.773, 13.723], [0.13, 0.018, 15.774], [4.197, 1.989, 15.886], [0.673, 1.882, 17.723], [9.63, 7.842, 15.674], [8.425, 9.92, 13.631], [7.585, 7.06, 17.545], [2.94, 0.165, 15.421], [4.811, 3.761, 14.648], [9.047, 6.067, 14.592], [7.002, 8.215, 11.375], [4.739, 5.713, 15.756], [6.537, 7.074, 15.407], [1.851, -0.093, 17.469], [7.268, 9.15, 13.439], [5.846, 3.8, 13.778], [0.08, 4.4, 11.642], [0.968, 3.395, 19.792], [5.722, 0.691, 14.766]]}, "run_times": ["melt and quench of 2 cells with the learned potential PET-MAD, 64 runs (164 atoms): 2,567 to 9,556 s each on 4 vCPUs (AMD EPYC, Intel Xeon).", "r²SCAN relaxation in VASP, 128 runs (164 atoms): 756 to 5,720 s each on 16 vCPUs (AMD EPYC, Intel Xeon).", "HSE06 single point in VASP, 4 runs (164 atoms): 1,456 to 2,248 s each on 16 vCPUs (AMD EPYC, Intel Xeon)."]}